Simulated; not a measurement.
{"formula": "Na3Li3In2F12", "space_group": "Ia-3d", "property": "spin–orbit splittings at the band edges", "method": {"name": "r²SCAN with spin–orbit coupling", "program": "dft", "known_error": "In our tests on 11 semiconductors with no atom heavier than tellurium, r²SCAN's split-off energies were typically 5% under the measured ones (in Carrier and Wei, arXiv:cond-mat/0403409), while its gaps are usually too narrow, and its spin splittings have had only one test against measurement (Sakano et al., arXiv:1205.3005)."}, "notes": ["The bands, and so the gap, were made self-consistent with spin–orbit coupling, with no atom moved.", "The crystal has an inversion, which with time reversal keeps every level twofold, so no band's spins are split.", "The remaining notes are on the crystal's structure and ground state.", "The gap of a halide in r²SCAN is typically 25 to 35% too narrow, by our tests."], "values": {"r²SCAN_gap_without_the_coupling_eV": 6.28, "r²SCAN_gap_with_the_coupling_eV": 6.28, "valence_top_at": "Γ", "conduction_bottom_at": "Γ", "valence_spin_splitting_meV": 0, "valence_spin_splitting_coefficient_α_eV_Å": 0, "conduction_spin_splitting_meV": 0, "conduction_spin_splitting_coefficient_α_eV_Å": 0}, "structure": {"cell": {"a": 12.599}, "sites": [["Na", "24c", 0.125, 0, 0.25], ["Li", "24d", 0.375, 0, 0.25], ["In", "16a", 0, 0, 0], ["F", "96h", 0.0305, 0.055, 0.6524]], "relaxed_in": "r²SCAN", "starting_structure": "a measured one from the Crystallography Open Database"}, "ground_state": {"method": "r²SCAN", "program": "dft", "energy_above_hull_meV_per_atom": 0, "magnetic_order": "none"}, "notes_on_the_results": {"notes": ["Without the coupling, the valence edge at Γ is a threefold level. With it, the second pair of levels there lies under 1 meV lower than the first, and the third under 1 meV lower. The closest fit to one threefold level has a split-off energy of under 1 meV. That doesn't count as a value, since without the coupling another level lies only 41 meV beyond it, and may be among those pairs.", "Without the coupling, the conduction edge isn't a threefold level that lies clear of the other bands, so it gets no split-off energy."]}, "run_times": {"this_property": ["r²SCAN+SOC single point with band energies (80 atoms, 3×3×3 k-mesh, with a search for the band edges over many further k-points): 98 s on 16 vCPUs (Intel Xeon)."]}}